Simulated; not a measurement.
{"formula": "MgCl2·H2O", "space_group": "Pnma", "property": "lattice thermal conductivity", "of": {"temperature_K": 300}, "method": {"name": "the phonons' Boltzmann equation with three-phonon, four-phonon and isotope scattering, and wave-like tunnelling between branches, on forces from r²SCAN+rVV10", "program": "The DFT code, phono3py 4.13 and FourPhonon 1.3, with our own scripts for the force constants", "known_error": "In our tests near 300 K, some in PBEsol, crystals that were too anharmonic for this method or had imaginary modes came out at 0.3 to 4 times the measured value."}, "notes": ["An element's sites are numbered in the order in which the structure lists them.", "Wavevectors q are in the reciprocal axes of the conventional cell.", "The remaining notes are on the crystal's structure and ground state.", "The gap in r²SCAN+rVV10 is typically 20 to 30% too narrow, by our tests."], "caution": "Some of these results are doubtful; see the notes after them.", "structure": {"cell": {"a": 8.827, "b": 3.61, "c": 11.238}, "sites": [["Mg", "4c", 0.1839, 0.25, 0.0216], ["O", "4c", 0.3357, 0.25, 0.1531], ["H", "4c", 0.3106, 0.25, 0.2373], ["H", "4c", 0.4452, 0.25, 0.1447], ["Cl", "4c", 0.1873, 0.25, 0.4098], ["Cl", "4c", 0.4672, 0.25, 0.627]], "relaxed_in": "r²SCAN+rVV10", "starting_structure": "a measured one from the Crystallography Open Database"}, "values": {"conductivity_W_per_m_K": null}, "ground_state": {"method": "r²SCAN+rVV10", "program": "dft", "energy_above_hull_meV_per_atom": 0, "magnetic_order": "none"}, "notes_on_the_results": {"notes": ["The conductivity isn't settled, since the calculation gives its phonons a mean width of 64.2% of their frequencies, counting none as over 100%, which is too wide for the method, whose limit is 8%. That width may be the method's error, since the crystal has stiff bonds, with phonons up to 3662 cm⁻¹, and where such bonds swing, as in a molecular ion, this method can overstate four-phonon scattering. Without four-phonon scattering, whose calculated rates are unsure once they are so high, the mean width would be 3.4%. The fitted force constants give no imaginary phonon.", "Much of the heat would pass by tunnelling between modes, which this method overestimates in a crystal of weakly bound layers, chains or molecules. The solution itself came to 1.36 W/(m K), as a mean over directions. That and the figures below may be far off, and count as no values. In our tests, crystals that were too anharmonic mostly came out at 0.4 to 0.9 times their measured conductivities, but CuI at 4 times. The force constants were fitted to the forces in 58 randomly displaced supercells, with Born charges found by perturbation theory with r²SCAN.", "By direction, the solution came to 1.83 W/(m K) along a, 0.38 along b and 1.88 along c. The lowest isn't settled, since much of it is tunnelling between modes, which this method overestimates across weakly bound layers or chains. The middle principal value, 1.83, may be too high, since 87% of it is tunnelling between modes, which this method overestimates across weakly bound chains or molecules.", "The heat capacity is 1.99 MJ/(m³ K). In displacements as large as classical thermal motion's, the cubic forces are 21% of the harmonic ones. The strongest bonds set that figure, which says little of a loosely held atom. Over all the modes, most of which carry little heat, the phonons' widths are on average 64.2% of their frequencies, and would be 3.4% without four-phonon scattering. Four-phonon collisions make 44% of the scattering of those that carry the heat.", "Half of the heat is carried by phonons below 44 cm⁻¹, and nine tenths below 158, in a spectrum that reaches 3662 and whose widest gap runs from 1622 to 3557. Half is carried by free paths of over 11 nm, in modes that hold 0.12% of the heat capacity. Half is carried by phonons that are faster than 3.2 km/s, and half by those that live longer than 3.5 ps. These medians follow whichever modes still carry the heat, so more scattering can raise them.", "By frequency, in steps of 25 cm⁻¹ from zero, the shares of the heat are 6, 54, 16, 6, 3, 4, 4, 2 and 3%, with 3% above 225. By branch, counted from the lowest at each wavevector, the first 6 carry 3, 9, 28, 28, 9 and 2%, and the other 66 together 22%.", "These are the 8 modes with the largest shares of the heat on this mesh of 325 wavevectors, each with its number of equivalent wavevectors, its frequency, speed and lifetime, and their joint share: branch 3 at q = (0, 0, 1/5), ×2, 28 cm⁻¹, 4.5 km/s, 13 ps, 14.3%; branch 4 at q = (1/5, 0, 0), ×2, 39 cm⁻¹, 4.5 km/s, 8.0 ps, 12.2%; branch 4 at q = (1/5, 0, 1/5), ×4, 45 cm⁻¹, 4.3 km/s, 5.2 ps, 11.1%; branch 3 at q = (1/5, 0, 2/5), ×4, 41 cm⁻¹, 3.0 km/s, 4.8 ps, 3.7%; branch 5 at q = (0, 0, 2/5), ×2, 54 cm⁻¹, 4.0 km/s, 4.9 ps, 3.4%; branch 5 at q = (1/5, 0, 2/5), ×4, 60 cm⁻¹, 3.3 km/s, 3.2 ps, 3.1%; branch 2 at q = (0, 1/13, 0), ×2, 14 cm⁻¹, 2.1 km/s, 10 ps, 3.0%; branch 3 at q = (2/5, 0, 1/5), ×4, 42 cm⁻¹, 2.8 km/s, 3.2 ps, 2.1%. The modes nearest Γ also stand for the longer waves that the mesh misses, so their shares, and those of the lowest frequencies, depend on the mesh. The four-phonon rates are sampled at random, so the lifetime and share of a mode that is scattered mostly that way can be far off.", "It would be 153% higher without four-phonon scattering, the same with one isotope of each element, and the same by relaxation times. The rise without four-phonon scattering is more than those collisions' share suggests, partly since it rests on modes with little other scattering, which are sampled coarsely. Tunnelling between modes gives 85% of it, or 1.2 W/(m K), which is left out of the shares of the heat above. Our own correction for the longest sound waves, which phono3py's mesh samples poorly, gives 3% of the conductivity. In grains of 100 nm, whose walls scatter every phonon, it is 1.33 W/(m K), or 98% as much. That includes 1.2 W/(m K) of tunnelling, which was calculated again with the walls' scattering added to the modes' widths. Of the heat in those grains, tunnelling aside, half is carried below 45 cm⁻¹ and nine tenths below 169, and the lowest three branches carry 38%. Tunnelling isn't calculated again for the mean values without four-phonon scattering and with one isotope of each element, but is held at 1.2 W/(m K).", "By the fitted force constants, the lowest optical mode at Γ is 34 cm⁻¹, moving the atoms mostly along b, with 63% of its kinetic energy on Cl (32% on Cl1 and 31% on Cl2), 23% on Mg and 13% on O; and the lowest mode of the waves that double the cell, at q = (1/2, 0, 0), is 16 cm⁻¹, moving the atoms mostly along b, with 59% of its kinetic energy on Cl (32% on Cl1 and 27% on Cl2), 21% on Mg and 20% on O. Under 40 cm⁻¹ the fit can be off by tens of cm⁻¹, and can hide a weak instability. A mode can be low because its atoms are heavy, so these shares needn't show which atom is held most loosely.", "At 300 K its phonons are strongly damped. Heat then also shifts their frequencies, which is left out, and can change the value by a third or more. The widths and the four-phonon share may be too high, and the conductivity too low, since the crystal has stiff bonds, with phonons up to 3662 cm⁻¹, and where such bonds swing, as in a molecular ion, this method can overstate four-phonon scattering. Hydrogen's zero-point motion is large, and its effect on the force constants is left out. In our test, r²SCAN gave LiH 1.5 times its measured conductivity, and NaH 3 times a pressed pellet's.", "In its harmonic spectrum, by frozen waves, a mode at Γ or on the zone's boundary is too soft, beside the calculation's noise, to be sure of its frequency or that it's real."]}, "run_times": {"this_property": ["Drawing of randomly displaced supercells: 2 s on 4 vCPUs (AMD EPYC).", "r²SCAN+rVV10 single point, 62 runs: from 7 s (72 atoms, 4 k-points) to 20 s (120 atoms, 2×2×2 k-mesh) on 16 vCPUs (AMD EPYC), summing to 11 min.", "r²SCAN DFPT permittivity and Born charges with their ground state (24 atoms, 32 k-points, further k-points of its own for the field's response): 19 s on 16 vCPUs (AMD EPYC).", "phono3py and FourPhonon, phonon Boltzmann transport with three-phonon scattering and randomly sampled four-phonon processes, after a fit of force constants to given forces (24 atoms, 325 three-phonon q-points): 5.8 min on 16 vCPUs (AMD EPYC).", "Together these used 4.6 vCPU-hours."]}}